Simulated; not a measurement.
{"formula": "Ca2CuO3", "space_group": "Immm", "property": "the elastic constants, and the bulk, shear and Young's moduli, in a hybrid", "method": {"name": "small strains in a hybrid, starting from the crystal as relaxed in PBE0", "program": "dft", "run_in": "PBE0", "as_run": ["The DFT code strained the relaxed crystal in PBE0. Its stresses aren't corrected for its coarse k-mesh, since we make no such correction for a magnetic insulator."], "by_quantity": ["bulk modulus: PBE0, Hill's mean"], "in_general": "The crystal is strained slightly along each independent direction, in the hybrid that relaxed it and its own magnetic order. Each cell's atoms are relaxed on a coarse k-mesh, and r²SCAN's change of stress on a fine one corrects for that, except in a magnetic or correlated insulator, or where a strain nearly closes r²SCAN's gap. The moduli are Hill's means at 0 K. The DFT code relaxes the crystal and each strained cell's atoms, and gives the stresses. Our own scripts combine them and fit the constants."}, "notes": ["The DFT code strained the relaxed crystal in PBE0. Its stresses aren't corrected for its coarse k-mesh, since we make no such correction for a magnetic insulator."], "structure": {"cell": {"a": 3.255, "b": 3.77, "c": 12.207}, "sites": [["Ca", "4i", 0, 0, 0.3493], ["Cu", "2a", 0, 0, 0], ["O", "2d", 0.5, 0, 0.5], ["O", "4i", 0, 0, 0.1604]], "relaxed_in": "PBE0", "starting_structure": "a measured one from the Crystallography Open Database"}, "values": {"bulk_modulus_in_GPa": 123, "shear_modulus_in_GPa": 69, "Young's_modulus_in_GPa": 175}, "notes_on_the_results": {"notes": ["Elastic constants in GPa (atoms relaxed under strains of about 1%, x along a and y in the plane of a and b, averaged over magnetic domains): C₁₁ = 192, C₁₂ = 34.7, C₁₃ = 45.0, C₂₂ = 283, C₂₃ = 124, C₃₃ = 267, C₄₄ = 119, C₅₅ = 44.0, C₆₆ = 39.1.", "A polycrystal, by Hill's mean: bulk modulus 123 GPa, shear modulus 69.2 GPa, Young's modulus 175 GPa, Poisson's ratio 0.26."]}, "run_times": {"this_calculation": ["PBE0 relaxation in a fixed cell for the elastic constants, 9 runs (12 atoms, 36 k-points, spin-polarised): from 21 s (3 steps) to 46 s (4 steps) on 16 vCPUs (AMD EPYC), summing to 3.9 min."]}}